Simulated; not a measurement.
{"formula": "SrIrF5", "space_group": "C2/c", "property": "band gap under pressure", "method": {"name": "r²SCAN, from cells of slightly less and more volume with the shape and atoms relaxed, at 0 K", "program": "dft", "known_error": "In our tests of r²SCAN on nine mostly stiff crystals without moments, the gap's dE/d ln V was on average 1.0 eV from the measured one and its dE/dP 7 meV per GPa, though a soft crystal's error per GPa can be many times that."}, "notes": ["The slopes leave out spin–orbit coupling, which can change them.", "The remaining notes are on the crystal's structure and ground state.", "In our tests on compounds of Rh, Ir, Pd, Pt or Au with oxygen or a halogen, the gap in r²SCAN was typically 30 to 50% narrower than HSE06's, which may itself be too wide.", "With spin–orbit coupling a gap in r²SCAN is usually too narrow, so it needn't be nearer the real one than the gap without."], "caution": "Some of these results are doubtful; see the notes after them.", "values": {"gap_slope_with_pressure_meV_per_GPa": 40.3, "gap_slope_with_log_volume_eV": -2.73, "least_direct_gap_slope_with_log_volume_eV": -2.73, "hydrostatic_bulk_modulus_GPa": 67.9}, "structure": {"cell": {"a": 9.494, "b": 6.921, "c": 7.804, "beta": 114.22}, "sites": [["Sr", "4e", 0, 0.4585, 0.25], ["Ir", "4a", 0, 0, 0], ["F", "4e", 0, 0.0863, 0.25], ["F", "8f", 0.0105, 0.2886, 0.9721], ["F", "8f", 0.229, 0.0237, 0.6176]], "relaxed_in": "r²SCAN", "starting_structure": "a calculated one from the Alexandria database"}, "ground_state": {"method": "r²SCAN", "program": "dft", "energy_above_hull_meV_per_atom": 94, "band_gap_eV": 1.33, "band_gap_with_spin_orbit_eV": 1.2, "magnetic_order": "none"}, "notes_on_the_results": {"notes": ["With 2% less and more volume (steps of 0.02 in ln V), and the shape and atoms relaxed, the pressure changes by +1.31 and −1.40 GPa, which is a bulk modulus of 67.9 GPa. Each 1% of volume changes a by 0.34%, b by 0.37% and c by 0.32%, and the angles too.", "The r²SCAN gap changes by +56 meV when squeezed and by −53 meV when stretched, so dE/d ln V is −2.73 eV and dE/dP is 40.3 meV per GPa.", "The gap stays direct, so the least direct gap has nearly the same slope.", "Its elastic constants didn't settle whether the structure is mechanically stable, and these results are for it with its symmetry kept."]}, "run_times": {"this_property": ["r²SCAN relaxation in a fixed cell, 9 runs (14 atoms, 192 k-points): from 13 s (4 steps) to 22 s (5 steps) on 16 vCPUs, summing to 2.6 min.", "r²SCAN single point with band energies, 2 runs (14 atoms, 45 k-points): 15 s (bands at 51 k-points) and 16 s (bands at 55 k-points) on 4 vCPUs (AMD EPYC).", "r²SCAN single point with band energies (14 atoms, 45 k-points, bands at 58 k-points): 7 s on 16 vCPUs (AMD EPYC).", "Together these used 45 vCPU-minutes."]}}